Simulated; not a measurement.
{"material": "C2/m NbSb₂(20-1) on P6/mmm SrAg₅(10-10)", "family": "joints between two conductors", "design": {"substrate": "SrAg5", "film": "NbSb2", "fit": 1}, "method": "One abrupt interface between two stoichiometric slabs in vacuum, at 0 K, with the film strained to the substrate. Indices are on the axes of each space group's standard setting. Each crystal was relaxed beforehand in r²SCAN+rVV10 in VASP. The learned potential PET-MAD ranked its faces and endings, and with D3 chose the arrangement, and but for magnetic metals and some other magnets set the film's thinning and inner displacements and each slab's far face, which DFT holds as they are. r²SCAN+rVV10 in our DFT code (PAW, 480 eV, dipole correction) relaxed up to 6 Å on each side of the interface, and the same atoms of each slab alone, for up to three pairs of endings. The values are those of the pair with the highest work of separation less the cost of its two cuts, which is the potential's less what the bare slabs gain in DFT.", "check_against_measurements": {"summary": "The works were compared with published values for 30 pairs. The 6 pairs of solid elements, whose values rest on estimated surface energies, were 0.27 J/m² off (root mean square), but the 24 of a metal on a carbide, nitride or boride, mostly measured as liquid drops and then raised by 28% (the median by which the solid metals' calculated surface energies exceed their liquids' measured surface tensions), were 1.3 J/m² too high on average, and their differences hardly beat predicting none (1.15 against 1.26 J/m²). The work functions of 41 faces, nearly all of elements, were 0.31 eV off, and 0.11 eV too low on average. Works between other compounds, and the distance, are unchecked. About a fifth of the library was added after this comparison: most of its magnets, ordered alloys and semimetals, every crystal of over 24 atoms, and those with Pr, Nd or a noble gas.", "properties": {"work of separation": {"bar": "missed, with an error in a change of 1.18 J/m², against a bar of 0.45 and 1.44 for predicting no change", "least_change_taken_as_resolved": "1.45 J/m²"}, "contact potential": {"bar": "missed, with an error in a change of 0.41 eV, against a bar of 0.30 and 0.82 for predicting no change", "least_change_taken_as_resolved": "0.45 eV"}}}, "warnings": ["Nothing tests how far the two crystals would react in time, or whether this interface could be grown. Other faces, endings or oxygen contents can give very different values."], "caution": "Some of these results are doubtful; see the notes after them.", "substrate": {"formula": "SrAg5", "space_group": "P6/mmm", "lattice_lengths_A": [5.697, 5.697, 4.548], "face": "(10-10)", "cells_in_the_ending": 1, "outer_planes_before_relaxing": "SrAg, Ag at 1.6 Å, Ag₂ at 2.5 Å", "on_the_relaxed_bare_face": "each element's outermost atom lies at a depth of 0.0 Å for Ag and 0.0 Å for Sr", "bare_work_function_eV": 3.11}, "film": {"formula": "NbSb2", "space_group": "C2/m", "lattice_lengths_A": [10.262, 3.658, 8.371], "face": "(20-1)", "cells_in_the_ending": 1, "outer_planes_before_relaxing": "Sb, Sb at 0.3 Å, Nb at 1.0 Å, Nb at 2.1 Å", "on_the_relaxed_bare_face": "each element's outermost atom lies at a depth of 0.0 Å for Sb and 0.9 Å for Nb", "note": "The lattice lengths are the unstrained crystal's, and the bare levels the strained film's.", "bare_work_function_eV": 4.89}, "fit": "2 cells of NbSb₂(20-1) on 2 of SrAg₅(10-10), with [1-12] along [1-213], in 51.8 Å² and 72 atoms; the film is strained by +0.3% and −3.4% in the plane and +1.2% along its normal", "values": {"work_of_separation_J_per_m2": 1.74, "shortest_distance_across_A": 2.88, "contact_potential_eV": 1.78}, "standard_errors": {}, "definitions": {"work_of_separation_J_per_m2": "The energy to part the interface into two relaxed slabs, with the film still strained.", "shortest_distance_across_A": "The shortest distance between an atom of the substrate and one of the film.", "contact_potential_eV": "The film's work function less the substrate's, on the bare faces that join."}, "search": ["the learned potential PET-MAD, with D3's dispersion, relaxed 32 placings of 2 pairs of endings, and has a work of separation of 1.92 J/m² for this one", "SrAg₅ ends, before relaxing and in one cell of its face, in SrAg, Ag at 1.6 Å, Ag₂ at 2.5 Å", "NbSb₂ ends, before relaxing and in one cell of its face, in Sb, Sb at 0.3 Å, Nb at 1.0 Å, Nb at 2.1 Å"], "other_endings": ["in the same DFT with SrAg₅ ending in Ag, Ag₂ at 0.8 Å, Ag at 1.6 Å, which ranks 0.39 J/m² behind: contact potential +0.69 eV and work of separation 1.35 J/m², with a bare work function of 4.21 eV for SrAg₅ and Sb–Ag nearest across (its joined cell's furthest atom, of Ag, moved 0.30 Å)"], "bonding": "shortest distance across 2.88 Å (Sb–Ag, the film's atom first); contacts within 1.17 times their covalent radii and 0.7 Å of both atoms' shortest: Sb–Ag 9.6 per nm² at 2.88–3.26 Å, Nb–Ag 1.9 per nm² at 3.07 Å, Sb–Sr 11.6 per nm² at 3.17–3.64 Å, Nb–Sr 1.9 per nm² at 3.41 Å", "structure": {"cell_A": [[4.548, 5.697, 0.0], [-4.548, 5.697, 0.0], [0.0, 0.0, 43.2]], "symbols": "Ag Ag Ag Ag Sr Ag Ag Ag Ag Ag Sr Ag Ag Ag Ag Ag Sr Ag Ag Ag Ag Ag Sr Ag Ag Ag Ag Ag Sr Ag Ag Ag Ag Ag Sr Ag Sb Sb Nb Nb Sb Sb Sb Sb Nb Nb Sb Sb Sb Sb Nb Nb Sb Sb Sb Sb Nb Nb Sb Sb Sb Sb Nb Nb Sb Sb Sb Sb Nb Nb Sb Sb", "substrate_atoms": 36, "positions_from_the_learned_potential_A": [[4.54, 5.7, 7.4], [-2.28, 7.08, 8.14], [2.27, 4.32, 8.14], [-0.0, 2.85, 8.75], [4.54, 5.7, 10.52], [2.27, 2.85, 10.52], [-0.0, 2.85, 12.14], [2.27, 4.27, 12.96], [-2.27, 7.12, 12.96], [0.0, 5.7, 13.78], [0.0, 2.85, 15.43], [-2.27, 5.7, 15.43], [0.0, 11.39, 17.04], [-2.26, 7.12, 17.88], [2.26, 4.27, 17.88], [0.0, 2.82, 18.66], [-0.0, 11.34, 20.24], [2.22, 2.84, 20.39], [-0.0, 5.7, 7.4], [2.27, 7.08, 8.14], [-2.28, 4.32, 8.14], [-0.0, 8.55, 8.75], [-0.0, 5.7, 10.52], [2.27, 8.55, 10.52], [0.0, 8.55, 12.14], [-2.27, 4.27, 12.96], [2.27, 7.12, 12.96], [0.0, 11.39, 13.78], [-0.0, 8.55, 15.43], [2.27, 5.7, 15.43], [0.0, 5.69, 16.99], [2.27, 7.13, 17.91], [-2.26, 4.27, 17.91], [0.0, 8.59, 18.64], [-0.0, 5.79, 20.12], [-2.2, 2.83, 20.47], [-0.46, 8.1, 35.8], [-3.72, 5.63, 35.52], [-0.91, 5.48, 34.71], [-0.95, 10.01, 33.57], [-2.73, 4.15, 33.02], [-1.43, 7.35, 32.63], [1.19, 7.07, 30.65], [-2.05, 4.6, 30.33], [-1.56, 7.27, 29.69], [0.71, 8.98, 28.51], [-3.34, 5.95, 27.86], [0.23, 6.32, 27.54], [0.58, 8.87, 25.59], [-2.62, 6.42, 25.21], [0.11, 6.25, 24.51], [0.07, 10.81, 23.62], [-1.86, 4.88, 22.56], [-0.28, 8.28, 22.4], [1.82, 5.25, 35.8], [-1.45, 2.78, 35.52], [1.37, 2.63, 34.71], [1.32, 7.16, 33.57], [-0.46, 1.3, 33.02], [0.85, 4.5, 32.63], [-1.08, 9.92, 30.65], [0.22, 1.75, 30.33], [0.71, 4.42, 29.69], [2.99, 6.13, 28.51], [-1.07, 3.1, 27.86], [2.51, 3.48, 27.54], [2.83, 6.06, 25.61], [-0.39, 3.59, 25.19], [2.37, 3.39, 24.61], [2.39, 7.93, 23.48], [0.59, 2.09, 22.64], [2.04, 5.3, 22.48]], "relaxed_positions_A": [[4.54, 5.7, 7.4], [-2.28, 7.08, 8.14], [2.27, 4.32, 8.14], [-0.0, 2.85, 8.75], [4.54, 5.7, 10.52], [2.27, 2.85, 10.52], [0.0, 2.85, 12.14], [2.27, 4.27, 12.96], [-2.27, 7.12, 12.96], [0.0, 5.7, 13.78], [0.0, 2.85, 15.43], [-2.27, 5.7, 15.43], [-0.0, 11.4, 17.04], [-2.28, 7.13, 17.87], [2.25, 4.29, 17.88], [-0.01, 2.83, 18.66], [-0.01, 11.32, 20.23], [2.21, 2.88, 20.38], [-0.0, 5.7, 7.4], [2.27, 7.08, 8.14], [-2.28, 4.32, 8.14], [-0.0, 8.55, 8.75], [-0.0, 5.7, 10.52], [2.27, 8.55, 10.52], [0.0, 8.55, 12.14], [-2.27, 4.27, 12.96], [2.27, 7.12, 12.96], [0.0, 11.39, 13.78], [0.0, 8.55, 15.43], [2.27, 5.7, 15.43], [-0.0, 5.71, 16.99], [2.27, 7.14, 17.9], [-2.27, 4.28, 17.92], [-0.01, 8.58, 18.62], [-0.01, 5.79, 20.13], [-2.21, 2.79, 20.47], [-0.42, 8.11, 35.84], [-3.69, 5.64, 35.56], [-0.87, 5.49, 34.75], [-0.91, 10.02, 33.61], [-2.7, 4.16, 33.05], [-1.39, 7.36, 32.67], [1.23, 7.08, 30.69], [-2.02, 4.61, 30.37], [-1.52, 7.28, 29.72], [0.75, 8.99, 28.54], [-3.3, 5.96, 27.9], [0.27, 6.33, 27.58], [0.62, 8.87, 25.6], [-2.6, 6.42, 25.22], [0.13, 6.25, 24.5], [0.1, 10.8, 23.6], [-1.85, 4.88, 22.55], [-0.27, 8.28, 22.42], [1.85, 5.26, 35.84], [-1.41, 2.79, 35.56], [1.41, 2.64, 34.75], [1.36, 7.17, 33.61], [-0.42, 1.31, 33.05], [0.89, 4.51, 32.67], [-1.04, 9.93, 30.69], [0.26, 1.76, 30.37], [0.75, 4.43, 29.72], [3.02, 6.14, 28.54], [-1.03, 3.11, 27.9], [2.54, 3.48, 27.58], [2.86, 6.06, 25.62], [-0.36, 3.59, 25.19], [2.4, 3.38, 24.63], [2.41, 7.93, 23.49], [0.61, 2.09, 22.64], [2.04, 5.28, 22.5]], "largest_force_eV_per_A": 0.03}, "notes_on_the_results": {"warnings": ["NbSb₂ has few states at its Fermi level, which its faces, strain or doping can therefore move, and it's calculated without spin–orbit coupling."]}, "run_times": ["structure search with the learned potential PET-MAD and D3 (72 atoms): 98 s on 16 vCPUs (AMD EPYC).", "r²SCAN+rVV10 relaxation of a slab in our DFT code, 5 runs (36 to 72 atoms): 34 to 126 s each on 16 vCPUs (AMD EPYC).", "r²SCAN+rVV10 single point of a slab in our DFT code, 2 runs (72 atoms): 207 to 316 s each on 60 vCPUs (Intel Xeon).", "r²SCAN+rVV10 single point of a slab in our DFT code, 3 runs (36 atoms): 134 to 202 s each on 16 vCPUs (AMD EPYC)."]}